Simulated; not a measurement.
{"formula": "K3Ba2UO6", "space_group": "C2/m", "property": "magnetic ordering temperature, exchange couplings and magnons", "method": {"name": "r²SCAN+U (U = 1 eV on uranium) fit to collinear orders' energies, with a classical Monte Carlo", "program": "The DFT code and UppASD 6.0.2", "known_error": "Our tests had too few crystals with such spins to give its error."}, "notes": ["These values belong to the calculated collinear order, which may well not be the real one, and another order would have others.", "The couplings are from the energies of collinear orders, with the relaxed crystal held. 10 runs were made, in cells of up to 24 atoms. The k-meshes have 18 to 24 points.", "The Curie–Weiss temperature is much rougher than an ordering temperature, and can have the wrong sign where couplings compete.", "With the same couplings, quantum spins S would have mean-field and Curie–Weiss temperatures (S + 1)/S times as large as these classical ones.", "With a U the couplings and magnons may still be too strong. Classical spins order too low, which can hide that in the temperature.", "The remaining notes are on the crystal's structure and ground state.", "The ground state's moments on uranium are the spins alone, without the orbital moments that spin–orbit coupling brings. The real moments on uranium, and their order, may be quite different, or they may vanish.", "In our tests on UO₂, CeO₂ and CeF₃, the gap in r²SCAN+U was about 1 to 3 eV too narrow (against the measured gaps in Chen and Kaltsoyannis, J. Phys. Chem. C 126, 11426, 2022; Lukens et al., Chemical Science, 2023; and Itoh et al., Journal of Luminescence, 2009).", "With spin–orbit coupling a gap in r²SCAN+U is usually too narrow, so it needn't be nearer the real one than the gap without.", "r²SCAN+U can choose the wrong magnetic order, or give one to a crystal that really has none."], "caution": "Some of these results are doubtful; see the notes after them.", "values": {"curie_temperature_K": null}, "structure": {"cell": {"a": 6.572, "b": 11.421, "c": 6.562, "beta": 109.73}, "sites": [["K", "2a", 0, 0, 0], ["K", "4g", 0, 0.3416, 0], ["Ba", "4h", 0, 0.1673, 0.5], ["U", "2d", 0, 0.5, 0.5], ["O", "4i", 0.287, 0, 0.6932], ["O", "8j", 0.2039, 0.362, 0.6985]], "relaxed_in": "r²SCAN+U (U = 1 eV on uranium)", "starting_structure": "a calculated one from the Alexandria database"}, "ground_state": {"method": "r²SCAN+U", "program": "dft", "energy_above_hull_meV_per_atom": 0, "magnetic_order": "ferromagnetic", "kind_of_order_is_decided_in_this_method": false}, "notes_on_the_results": {"notes": ["Because of the f moments of U, none of the figures below is given as a value.", "They are fitted to E = −Σ J e·e over pairs of unit vectors, so a positive J favours parallel spins. There are 5 couplings, out to 8.5 Å, which take in those of longer bonds. They have as many terms as there are energies, so nothing tests the fit. The spins are U 1.0 μB, by the orders' net moments. Spin–orbit coupling is left out, and the functional describes the f moments of U badly, so what follows may be far from the truth.", "The chief couplings in meV, each with the first atom's number of such neighbours: U–U +0.02 (2 at 6.57 Å), +0.01 (2 at 6.57 Å), +0.02 (4 at 6.59 Å), −0.01 (2 at 7.56 Å), 0.00 (4 at 8.48 Å).", "All of one atom's couplings add up to: U +0.10 meV.", "Cooled in UppASD, the model ends in another collinear order, 0.01 meV per spin below this order. That gain is 13.8% of the cooled state's energy. In that state the U–U pairs at 6.57 Å that are parallel in this order have a mean cosine of 0.00, and the U–U pairs at 7.56 Å that are parallel in this order have a mean cosine of −1.00.", "In a classical Monte Carlo (UppASD) the cooled state orders at 0.30 K, against 0.46 K in mean field. That state isn't the collinear order that was calculated. The Curie–Weiss temperature is +0.40 K for these classical spins.", "The remaining notes are on the crystal's structure and ground state.", "The magnetic order is undecided, since the lowest states are too close to rank with confidence.", "The gap depends on the order: in r²SCAN+U and on the same k-points, another state, with opposed spins and no net moment, has a gap that is 0.08 eV wider."]}, "run_times": {"this_property": ["r²SCAN+U single point, 8 runs (24 atoms, spin-polarised): from 11 s (24 k-points) to 47 s (18 k-points) on 16 vCPUs, summing to 3.2 min.", "r²SCAN+U single point, 2 runs (24 atoms, 18 k-points, spin-polarised): 56 s to 1.7 min each on 4 vCPUs (Intel Xeon).", "UppASD, classical Heisenberg Monte Carlo temperature scan with the model's ground state (1 spin and 7 couplings per cell, supercells of some thousands of spins): 34 s on 16 vCPUs (AMD EPYC).", "Together these used 70 vCPU-minutes."]}}